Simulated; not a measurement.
{"formula": "C7H10N2O2", "space_group": "P-1", "property": "electric field gradients and quadrupole couplings", "method": {"name": "r²SCAN+rVV10", "program": "dft", "known_error": "In our tests on 74 crystals, 83 quadrupole couplings of various elements lay typically 10% from the measured ones, and within 25% four times in five, though small ones can be far off."}, "notes": ["The gradients are for atoms at rest. Vzz is the tensor's principal value of largest size. A coupling is the size of eQVzz/h, for the isotope's tabulated quadrupole moment Q (Stone, IAEA, INDC(NDS)-0833, 2021). A site's number counts its element's sites in the structure's order.", "Our tests had no ²H, and no ¹⁴N in a molecule. Where water or a CH₃, NH₃ or NH₄ group turns, a measured coupling is an average, and can be far smaller.", "The remaining notes are on the crystal's structure and ground state.", "In a crystal of molecules, the gap in r²SCAN+rVV10 was typically 35 to 45% narrower than by G₀W₀ in our tests."], "caution": "Some of these results are doubtful; see the notes after them.", "structure": {"cell": {"a": 5.886, "b": 6.059, "c": 10.677, "alpha": 90.46, "beta": 94.79, "gamma": 115.81}, "sites": [["C", "2i", 0.0273, 0.48, 0.208], ["C", "2i", 0.095, 0.8361, 0.3625], ["C", "2i", 0.1957, 0.43, 0.1212], ["C", "2i", 0.2162, 0.7092, 0.2871], ["C", "2i", 0.3223, 0.7073, 0.5018], ["C", "2i", 0.3767, 0.8681, 0.1867], ["C", "2i", 0.4075, 0.6853, 0.0966], ["H", "2i", 0.0747, 0.6724, 0.7345], ["H", "2i", 0.1111, 0.4718, 0.8445], ["H", "2i", 0.0873, 0.3245, 0.0354], ["H", "2i", 0.1209, 0.9063, 0.5601], ["H", "2i", 0.2775, 0.3193, 0.1697], ["H", "2i", 0.2663, 0.9538, 0.1389], ["H", "2i", 0.3931, 0.7342, -0.001], ["H", "2i", 0.4054, 0.31, 0.8837], ["H", "2i", 0.4488, 0.5366, 0.3767], ["H", "2i", 0.4452, -0.0131, 0.7718], ["O", "2i", 0.0376, 0.0674, 0.6796], ["O", "2i", 0.4072, 0.6718, 0.6049], ["N", "2i", 0.1624, 0.8233, 0.4864], ["N", "2i", 0.3616, 0.6491, 0.3868]], "relaxed_in": "r²SCAN+rVV10", "starting_structure": "a measured one from the Crystallography Open Database"}, "values": {"sites": {"C1": {"Vzz_1e21_V_per_m2": 1.27, "asymmetry": 0.57}, "C2": {"Vzz_1e21_V_per_m2": 3.81, "asymmetry": 0.59}, "C3": {"Vzz_1e21_V_per_m2": 0.81, "asymmetry": 0.83}, "C4": {"Vzz_1e21_V_per_m2": 2.65, "asymmetry": 0.11}, "C5": {"Vzz_1e21_V_per_m2": 2.45, "asymmetry": 0.69}, "C6": {"Vzz_1e21_V_per_m2": 1.32, "asymmetry": 0.61}, "C7": {"Vzz_1e21_V_per_m2": 0.86, "asymmetry": 0.85}, "H1": {"Vzz_1e21_V_per_m2": 2.86, "asymmetry": 0.04, "isotope": "2H", "quadrupole_coupling_size_MHz": 0.198, "highest_NQR_line_MHz": 0.15}, "H2": {"Vzz_1e21_V_per_m2": 2.76, "asymmetry": 0.02, "isotope": "2H", "quadrupole_coupling_size_MHz": 0.19, "highest_NQR_line_MHz": 0.144}, "H3": {"Vzz_1e21_V_per_m2": 2.81, "asymmetry": 0.02, "isotope": "2H", "quadrupole_coupling_size_MHz": 0.194, "highest_NQR_line_MHz": 0.147}, "H4": {"Vzz_1e21_V_per_m2": 2.71, "asymmetry": 0.2, "isotope": "2H", "quadrupole_coupling_size_MHz": 0.187, "highest_NQR_line_MHz": 0.15}, "H5": {"Vzz_1e21_V_per_m2": 2.74, "asymmetry": 0.0, "isotope": "2H", "quadrupole_coupling_size_MHz": 0.189, "highest_NQR_line_MHz": 0.142}, "H6": {"Vzz_1e21_V_per_m2": 2.74, "asymmetry": 0.02, "isotope": "2H", "quadrupole_coupling_size_MHz": 0.189, "highest_NQR_line_MHz": 0.143}, "H7": {"Vzz_1e21_V_per_m2": 2.79, "asymmetry": 0.02, "isotope": "2H", "quadrupole_coupling_size_MHz": 0.193, "highest_NQR_line_MHz": 0.145}, "H8": {"Vzz_1e21_V_per_m2": 2.79, "asymmetry": 0.02, "isotope": "2H", "quadrupole_coupling_size_MHz": 0.192, "highest_NQR_line_MHz": 0.145}, "H9": {"Vzz_1e21_V_per_m2": 2.89, "asymmetry": 0.21, "isotope": "2H", "quadrupole_coupling_size_MHz": 0.2, "highest_NQR_line_MHz": 0.16}, "H10": {"Vzz_1e21_V_per_m2": 2.82, "asymmetry": 0.03, "isotope": "2H", "quadrupole_coupling_size_MHz": 0.195, "highest_NQR_line_MHz": 0.148}, "O1": {"Vzz_1e21_V_per_m2": -13.5, "asymmetry": 0.29, "isotope": "17O", "quadrupole_coupling_size_MHz": 8.36, "highest_NQR_line_MHz": 2.47}, "O2": {"Vzz_1e21_V_per_m2": -12.6, "asymmetry": 0.71, "isotope": "17O", "quadrupole_coupling_size_MHz": 7.78, "highest_NQR_line_MHz": 2.16}, "N1": {"Vzz_1e21_V_per_m2": -6.0, "asymmetry": 0.25, "Vzz_axis": "at 88° to the line to its nearest atom, an H", "isotope": "14N", "quadrupole_coupling_size_MHz": 2.97, "highest_NQR_line_MHz": 2.41}, "N2": {"Vzz_1e21_V_per_m2": -8.1, "asymmetry": 0.32, "Vzz_axis": "at 85° to the line to its nearest atom, an H", "isotope": "14N", "quadrupole_coupling_size_MHz": 4.0, "highest_NQR_line_MHz": 3.33}}}, "ground_state": {"method": "r²SCAN+rVV10", "program": "dft", "energy_above_hull_meV_per_atom": 112, "magnetic_order": "none"}, "notes_on_the_results": {"notes": ["By Löwdin's projections, N1's p orbital along the axis of Vzz holds 1.57 electrons, and the two across it 1.25 each on average; N2's p orbital along the axis of Vzz holds 1.63 electrons, and the two across it 1.24 each on average. These counts move charge from anions to cations, so they compare only between sites with like neighbours, and to about 0.03 electron. In our tests such counts followed large changes of a gradient, but not always those of about 10%.", "Where the asymmetry is near 1, Vzz's sign and axis say little.", "The remaining notes are on the crystal's structure and ground state.", "Its volume ends 6% smaller than in the measured structure from which it began. The calculation leaves out thermal and zero-point expansion."]}, "run_times": {"this_property": ["r²SCAN+rVV10 single point with electric field gradients (42 atoms, 120 k-points): 22 s on 16 vCPUs (Intel Xeon).", "r²SCAN+rVV10 single point (42 atoms, 120 k-points): 17 s on 16 vCPUs (AMD EPYC).", "Together these used 10 vCPU-minutes."]}}